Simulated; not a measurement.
{"reaction": "[Cu(C₂H₈N₂)₂(H₂O)]²⁺ + C₂H₈N₂ ⇌ [Cu(C₂H₈N₂)₃]²⁺ + H₂O", "what": "Binding of C₂H₈N₂, to give Cu(II) with 3 × ethylenediamine, at a net charge of +2", "ligand": {"name": "ethylenediamine", "as_a_neutral_molecule": "C₂H₈N₂", "SMILES_without_its_movable_protons,_and_with_its_donors_numbered": "[NH2:1]CC[NH2:2]"}, "about": "An equilibrium in water at 25 °C and infinite dilution, of the sort that decides what wet etches, cleans and polishes dissolve and keep in solution. A complex here has one central atom, and is given in its lowest form found, with whatever number of bound waters that has. Ions and ligands are crossed to fill series, so many of these species would really precipitate, polymerise or react further, or form too slowly to be seen, and none of that is considered.", "series": ["Binding of C₂H₈N₂, to give M(II) with 3 × ethylenediamine, at a net charge of +2", "Binding of L, with a charge of 0, to give Cu(II) with 3 × L, at a net charge of +2", "Binding of C₂H₈N₂, to give Cu(II) with n × ethylenediamine, at a net charge of +2"], "method": {"solvent": "There are two models of the water, both inside a continuum. The fuller one gives each solute 12 explicit outer waters, beyond any that are bound to its centre. The other has no outer waters. The continuum has no hydrogen bonds, and hydrates small or highly charged ions too weakly, so without outer waters a reaction that neutralises charge is often too favourable by many powers of ten.", "structures": "The learned potential OrbMol-v2, with a cheap continuum and corrections from DFT, searched the number of bound waters, the donors, the protons' places, the shape and the conformation. The lowest forms were then relaxed in B3LYP-D4 by PySCF, in C-PCM water with SMD's radii, with def2-SVP on H to F, def2-TZVP on heavier atoms (less the main groups' f functions), and diffuse functions on N, chalcogens and halogens. They were ranked by their free energy in ωB97M-V, the main method, less 8 kJ/mol for each bound water, which is our estimate of its gain from outer waters. The lowest was given outer waters, as were any close second and any likely form with one or two more bound waters, which may last only among outer ones. The lowest of those was then taken, by that method and the potential's vibrations, or by DFT's own where those were in doubt. It's used in every method. The model with no outer waters uses the form from which that cluster was begun, which needn't be its own lowest. Except under its clusters, a species is described below as it is with no outer waters.", "outer_waters": "The learned potential searched about 250 arrangements of the outer waters on that form, and B3LYP-D4 relaxed the whole of the likeliest cluster in which the solute keeps its protons and ligands. Its vibrations are from one-sided differences of DFT's forces, less the potential's estimate of their anharmonic error. A solute X has the chemical potential of X(H₂O)₁₂, less that of (H₂O)₁₂ at a twelfth of the liquid's concentration. One minimum so stands for the liquid's many arrangements. Bound waters may come off as it relaxes, which leaves more than 12 outer ones, and those further ones are subtracted at water's own chemical potential. The solute's conformation isn't searched again among the waters, so it may keep an inner hydrogen bond that they would really open. A free ligand, or an ion with only water's ligands, usually has the mean of two or three independent searches. Any CCSD(T) value with outer waters is ωB97M-V's, plus what CCSD(T) changes in the reaction without them, in which each proton is for this counted as H₃O⁺ less H₂O. There is none if a species has another form among the waters.", "free_energies": "All methods share the terms for nuclear motion: a rigid rotor with B3LYP-D4's unscaled harmonic vibrations, from differences of its forces, with Grimme's free-rotor entropy for modes under about 100 cm⁻¹. Small imaginary wavenumbers, which waters' nearly free turns often give, count as real. The terms include the spin's multiplicity and the symmetry number, which for a complex and its clusters is that of its donors on the nearest ideal polyhedron, halved if it's chiral and its ligand isn't. A linear complex has the whole molecule's, if that is larger. Other forms, conformers and orbital degeneracy aren't counted. Solutes are at 1 mol/L, and water is the pure liquid.", "energies": "Final energies are single points by PySCF, in the def2-TZVPD basis with density fitting, in SMD's continuum of water at 25 °C, with SMD18's radii for Br and I and at least 2 Å for each metal. Elements past Kr have def2's scalar-relativistic core potentials, and there is no other relativity, no spin–orbit coupling and no counterpoise correction. The second continuum is C-PCM, with 1.2 times the van der Waals radii (1.32 Å for H, and at least 2.4 Å for metals) and no surface tensions. The values in a vacuum are on the same structures. There most ions with two or more negative charges don't bind their last electrons, which only the basis holds in. Open shells are unrestricted. Several fillings of the centre's open shell were tried where its levels lie close.", "water": "With outer waters, a water molecule's chemical potential is the step from (H₂O)₁₂ to (H₂O)₁₃, by the means of about 16 searches of each. Without them, it's that of one molecule in the continuum, at 55.34 mol/L.", "properties": "Charges, spins and Wiberg's bond orders are of ωB97M-V's orbitals in SMD, in intrinsic atomic orbitals that are built on the free atoms' Hartree–Fock orbitals. The frontier levels are that calculation's too, where the lowest empty one is often a diffuse state, and the dipole is about the centre of mass.", "tests": "Of 464 species that were searched again with twice the starts, 13 came out over 14 kJ/mol lower with outer waters, which is 2.5 powers of ten in a constant, and 13 as much higher. The largest fall was 25 kJ/mol. Of 925 searches of outer waters on ions that had several, 1 ended over 25 kJ/mol above their middle one, or the lower of two. Such a stray is left out, but wouldn't be noticed in a complex with a ligand, which nearly always has only one. In 189 reactions with no outer waters, ωB97M-V/def2-QZVPPD was 2.9 kJ/mol from the main method on average (4.2% of their free energies' mean size). In 189 reactions with no outer waters, ωB97M-V by Psi4 was 0.9 kJ/mol from the main method on average (1.3% of their free energies' mean size).", "runs": "The runs below include those on rival forms, whose warnings needn't apply to the forms that are used."}, "doubts": ["Some of these results are doubtful; see the notes after them."], "results": [{"model": "with 12 outer waters", "equation": "[Cu(C₂H₈N₂)₂(H₂O)]²⁺ + C₂H₈N₂ ⇌ [Cu(C₂H₈N₂)₃]²⁺ + H₂O", "known_error": "Against 553 binding constants that were measured, or follow from measured constants, ωB97M-V's values with 12 outer waters were 2.5 powers of ten off on average (50% of their mean size), with a mean error of +1.8. The other methods' average misses were: PBE0-D3(BJ) 3.3, r²SCAN-D4 2.9, CCSD(T) 2.5 (on 131). Between like-charged cases that differ only in the ion or the ligand, the 2741 changes were off by 67% of their measured mean size, and 92% of the 1754 of a power of ten or more had the right sign. Within one oxidation state, the 2708 changes were off by 67% of their measured mean size, and 92% of the 1736 of a power of ten or more had the right sign. The check of ωB97M-V, whose marks were 2 powers of ten, 50% and 85%, was missed. For the 172 with a ligand that we class, like this one, as binding by two donors, the mean error was +2.3, with a standard deviation of 1.8. For the 78 with this case's charges, the mean error was +2.4, with a standard deviation of 1.8. For the 59 with this ion, the mean error was +2.8, with a standard deviation of 2.0. For the 21 with this ligand, the mean error was +2.8, with a standard deviation of 1.6.", "scatter": "Independent searches of one solute's outer waters scatter by about 6 kJ/mol, which here is a standard deviation of about 1.5 in the value.", "log₁₀ K of binding": {"ωB97M-V": 0.9, "PBE0-D3(BJ)": -0.4, "r²SCAN-D4": -2.1}, "agreement": "The 3 methods differ in sign, and span 3.0. They share the structures and the model of the water, whose errors aren't in that spread."}, {"model": "with no outer waters", "equation": "[Cu(C₂H₈N₂)₂(H₂O)₂]²⁺ + C₂H₈N₂ ⇌ [Cu(C₂H₈N₂)₃]²⁺ + 2 H₂O", "known_error": "Against 553 binding constants that were measured, or follow from measured constants, ωB97M-V's values with no outer waters were 9.3 powers of ten off on average (185% of their mean size), with a mean error of +9.3. The other methods' average misses were: PBE0-D3(BJ) 10.0, r²SCAN-D4 10.1, LC-ωPBE-D3(BJ) 10.4, CCSD(T) 9.1 (on 188). Between like-charged cases that differ only in the ion or the ligand, the 2741 changes were off by 121% of their measured mean size, and 93% of the 1754 of a power of ten or more had the right sign. Within one oxidation state, the 2708 changes were off by 120% of their measured mean size, and 93% of the 1736 of a power of ten or more had the right sign. The check of ωB97M-V, whose marks were 2 powers of ten, 50% and 85%, was missed. For the 172 with a ligand that we class, like this one, as binding by two donors, the mean error was +9.8, with a standard deviation of 4.6. For the 78 with this case's charges, the mean error was +4.3, with a standard deviation of 3.5. For the 59 with this ion, the mean error was +9.6, with a standard deviation of 5.4. For the 21 with this ligand, the mean error was +5.5, with a standard deviation of 1.2.", "log₁₀ K of binding": {"ωB97M-V": 1.9, "PBE0-D3(BJ)": 2.4, "r²SCAN-D4": 1.2, "LC-ωPBE-D3(BJ)": 3.1}, "agreement": "The 4 methods agree in sign, and span 1.9, or 100% of ωB97M-V's value. They share the structures and the model of the water, whose errors aren't in that spread.", "in_another_continuum": {"ωB97M-V in C-PCM": 3.7}}], "free_energy's_parts_kJ_per_mol": {"ωB97M-V energy in a vacuum": -51.9, "ωB97M-V SMD solvation": 35.3, "B3LYP-D4 nuclear motion, with spin and symmetry": 5.8, "total with no outer waters": -10.8, "ωB97M-V change to the model with outer waters": 5.9, "total with 12 outer waters": -4.9}, "species": [{"species": "[Cu(C₂H₈N₂)₂(H₂O)₂]²⁺", "spin": "doublet", "spins_tried": ["doublet"], "ωB97M-V_⟨S²⟩": 0.752, "coordination_number": 6, "shape": "octahedral", "opposite_each_other": ["H₂O and H₂O", "amine N of C₂H₈N₂ and amine N of C₂H₈N₂", "amine N of C₂H₈N₂ and amine N of C₂H₈N₂"], "bonds_to_the_centre": [{"donor": "amine N of C₂H₈N₂", "B3LYP-D4_lengths_Å": [2.05, 2.05, 2.051, 2.051], "ωB97M-V_bond_orders": [0.23, 0.23, 0.23, 0.23]}, {"donor": "H₂O", "B3LYP-D4_lengths_Å": [2.532, 2.538], "ωB97M-V_bond_orders": [0.04, 0.04]}], "ωB97M-V_charges_e": {"Cu": 1.3, "C₂H₈N₂, on average": 0.32, "H₂O, on average": 0.03}, "ωB97M-V_spin_on_the_centre": 0.67, "most_positive_proton": {"on": "O", "ωB97M-V_charge_e": 0.416, "B3LYP-D4_bond_length_Å": 0.97}, "ωB97M-V_levels_eV": {"highest filled": -9.213, "lowest empty": 0.051}, "ωB97M-V_dipole_D": 3.38, "ωB97M-V_SMD_solvation_energy_kJ_per_mol": -791.3, "B3LYP-D4_zero_point_energy_kJ_per_mol": 726.5, "symmetry_number": 4, "searched": {"relaxations by the learned potential": 528, "constitutions ranked by DFT": 33, "forms that DFT began to relax": 11}, "other_forms": [{"form": "[Cu(C₂H₈N₂)₂(H₂O)]²⁺", "spin": "doublet", "shape": "square pyramidal", "donors": {"amine N of C₂H₈N₂": 4, "H₂O": 1}, "free_energy_above_it_with_no_outer_waters_kJ_per_mol": {"ωB97M-V": -3.2, "PBE0-D3(BJ)": -5.4, "r²SCAN-D4": -4.6, "LC-ωPBE-D3(BJ)": -6.8}}, {"form": "[Cu(C₂H₈N₂)₂]²⁺", "spin": "doublet", "shape": "square planar", "donors": {"amine N of C₂H₈N₂": 4}, "free_energy_above_it_with_no_outer_waters_kJ_per_mol": {"ωB97M-V": 4.8, "PBE0-D3(BJ)": -0.4, "r²SCAN-D4": 3.3, "LC-ωPBE-D3(BJ)": -2.5}}], "its_clusters_with_outer_waters": [{"its_form_in_this_cluster": {"form": "[Cu(C₂H₈N₂)₂(H₂O)]²⁺", "spin": "doublet", "shape": "square pyramidal", "donors": {"amine N of C₂H₈N₂": 4, "H₂O": 1}}, "hydrogen_bonds_given_to_the_outer_waters": 9, "hydrogen_bonds_taken_from_them": 1, "ωB97M-V_charge_on_them_e": 0.28, "B3LYP-D4_bonds_to_the_centre_Å": {"amine N of C₂H₈N₂": [2.036, 2.036, 2.052, 2.054], "H₂O": [2.382]}, "ωB97M-V_chemical_potential_less_that_with_no_outer_waters_kJ_per_mol": 5.9}]}, {"species": "C₂H₈N₂", "spin": "singlet", "most_positive_proton": {"on": "N", "ωB97M-V_charge_e": 0.289, "B3LYP-D4_bond_length_Å": 1.022}, "ωB97M-V_most_negative_donor's_charge_e": -0.72, "ωB97M-V_levels_eV": {"highest filled": -8.885, "lowest empty": 1.43}, "ωB97M-V_dipole_D": 0.48, "ωB97M-V_SMD_solvation_energy_kJ_per_mol": -39.3, "B3LYP-D4_zero_point_energy_kJ_per_mol": 288.7, "symmetry_number": 2, "searched": {"relaxations by the learned potential": 132, "constitutions ranked by DFT": 1, "forms that DFT began to relax": 5}, "its_clusters_with_outer_waters": [{"hydrogen_bonds_given_to_the_outer_waters": 0, "hydrogen_bonds_taken_from_them": 2, "ωB97M-V_charge_on_them_e": -0.24, "ωB97M-V_chemical_potential_less_that_with_no_outer_waters_kJ_per_mol": 13.5}, {"hydrogen_bonds_given_to_the_outer_waters": 1, "hydrogen_bonds_taken_from_them": 2, "ωB97M-V_charge_on_them_e": -0.2, "ωB97M-V_chemical_potential_less_that_with_no_outer_waters_kJ_per_mol": 15.6}, {"hydrogen_bonds_given_to_the_outer_waters": 1, "hydrogen_bonds_taken_from_them": 2, "ωB97M-V_charge_on_them_e": -0.24, "ωB97M-V_chemical_potential_less_that_with_no_outer_waters_kJ_per_mol": 13.2}]}, {"species": "[Cu(C₂H₈N₂)₃]²⁺", "spin": "doublet", "spins_tried": ["doublet"], "ωB97M-V_⟨S²⟩": 0.752, "coordination_number": 6, "shape": "octahedral", "bonds_to_the_centre": [{"donor": "amine N of C₂H₈N₂", "B3LYP-D4_lengths_Å": [2.08, 2.082, 2.083, 2.085, 2.436, 2.439], "ωB97M-V_bond_orders": [0.21, 0.21, 0.21, 0.21, 0.07, 0.07]}], "ωB97M-V_charges_e": {"Cu": 1.31, "C₂H₈N₂, on average": 0.23}, "ωB97M-V_spin_on_the_centre": 0.69, "most_positive_proton": {"on": "N", "ωB97M-V_charge_e": 0.33, "B3LYP-D4_bond_length_Å": 1.022}, "ωB97M-V_levels_eV": {"highest filled": -8.735, "lowest empty": 0.226}, "ωB97M-V_dipole_D": 0.37, "ωB97M-V_SMD_solvation_energy_kJ_per_mol": -733.7, "B3LYP-D4_zero_point_energy_kJ_per_mol": 901.7, "symmetry_number": 3.0, "searched": {"relaxations by the learned potential": 308, "constitutions ranked by DFT": 20, "forms that DFT began to relax": 9}, "B3LYP-D4_harmonic_wavenumbers_cm⁻¹": "55 56 69 80 96 103 146 156 158 167 197 202 212 268 281 295 315 326 363 367 394 423 435 501 506 518 578 619 650 658 841 843 879 880 882 894 932 935 965 969 969 1011 1028 1030 1038 1066 1070 1078 1092 1101 1102 1118 1120 1126 1268 1269 1272 1296 1300 1302 1328 1335 1337 1383 1388 1388 1418 1419 1421 1457 1458 1458 1465 1466 1467 1586 1588 1591 1594 1595 1601 3018 3019 3046 3047 3053 3058 3078 3078 3103 3103 3105 3118 3483 3484 3485 3487 3494 3495 3556 3557 3559 3560 3574 3575", "B3LYP-D4_atoms_Å": "Cu 0.000 0.000 0.000; N -1.838 1.232 1.025; C -1.207 1.773 2.235; C 0.212 2.240 1.928; N 1.031 1.117 1.427; H -2.670 0.690 1.259; H -2.145 1.989 0.412; H -1.768 2.613 2.680; H -1.170 0.972 2.991; H 0.662 2.689 2.828; H 0.187 3.016 1.147; H 1.902 1.463 1.019; H 1.306 0.510 2.203; N -0.319 -1.607 1.287; C 0.541 -2.756 0.939; C 1.969 -2.294 0.666; N 1.989 -1.334 -0.445; H -1.305 -1.875 1.254; H -0.139 -1.313 2.249; H 0.125 -3.230 0.036; H 0.539 -3.512 1.742; H 2.365 -1.791 1.563; H 2.601 -3.181 0.486; H 1.901 -1.819 -1.339; H 2.874 -0.828 -0.473; N -1.132 -0.895 -1.500; C -1.345 0.095 -2.575; C -0.056 0.878 -2.769; N 0.355 1.435 -1.464; H -0.617 -1.704 -1.855; H -2.023 -1.250 -1.146; H -1.656 -0.381 -3.518; H -2.151 0.773 -2.256; H 0.743 0.205 -3.116; H -0.190 1.665 -3.528; H 1.334 1.727 -1.481; H -0.195 2.268 -1.240", "its_clusters_with_outer_waters": [{"hydrogen_bonds_given_to_the_outer_waters": 5, "hydrogen_bonds_taken_from_them": 0, "ωB97M-V_charge_on_them_e": 0.18, "B3LYP-D4_bonds_to_the_centre_Å": {"amine N of C₂H₈N₂": [2.057, 2.058, 2.087, 2.098, 2.453, 2.468]}, "ωB97M-V_chemical_potential_less_that_with_no_outer_waters_kJ_per_mol": 7.8}], "the_first_cluster's_B3LYP-D4_atoms_Å": "Cu 0.000 0.000 0.000; N -2.005 1.139 0.879; C -1.609 1.440 2.260; C -0.124 1.784 2.332; N 0.692 0.672 1.818; H -2.882 0.619 0.855; H -2.160 1.999 0.351; H -2.189 2.266 2.708; H -1.797 0.545 2.872; H 0.147 2.031 3.371; H 0.084 2.676 1.720; H 1.674 0.955 1.714; H 0.681 -0.102 2.485; N -0.575 -1.844 0.792; C 0.330 -2.928 0.371; C 1.788 -2.487 0.467; N 2.030 -1.321 -0.388; H -1.539 -2.065 0.540; H -0.557 -1.766 1.812; H 0.090 -3.192 -0.669; H 0.179 -3.832 0.985; H 2.015 -2.202 1.507; H 2.435 -3.349 0.220; H 2.080 -1.598 -1.369; H 2.920 -0.878 -0.160; N -0.805 -0.413 -1.847; C -0.759 0.809 -2.670; C 0.568 1.512 -2.420; N 0.714 1.720 -0.966; H -0.265 -1.160 -2.296; H -1.764 -0.761 -1.746; H -0.882 0.588 -3.743; H -1.590 1.463 -2.365; H 1.397 0.872 -2.756; H 0.622 2.459 -2.981; H 1.682 1.925 -0.715; H 0.159 2.523 -0.663; O -2.844 -1.854 3.676; H -1.862 -1.780 3.766; H -3.187 -0.991 3.953; O -0.104 -1.737 3.836; H 0.314 -2.583 4.056; H 0.325 -1.066 4.429; O -3.806 -2.609 1.225; H -3.424 -2.310 2.089; H -3.710 -3.573 1.230; O -3.469 -1.675 -1.342; H -4.357 -1.523 -1.735; H -3.621 -1.953 -0.410; O 5.292 -0.266 0.302; H 5.217 -0.371 -0.660; H 5.235 -1.170 0.649; O 3.302 1.304 4.236; H 3.499 2.174 4.615; H 3.397 1.421 3.258; O 0.406 -2.840 -3.410; H 1.057 -3.217 -2.801; H -0.464 -3.185 -3.094; O -2.101 -3.673 -2.614; H -2.098 -4.433 -2.012; H -2.610 -2.968 -2.136; O 1.040 0.208 5.335; H 1.317 -0.078 6.218; H 1.851 0.602 4.924; O 3.271 3.862 0.069; H 2.393 4.245 0.227; H 3.306 3.731 -0.892; O 3.529 1.506 1.527; H 3.478 2.328 0.990; H 4.139 0.896 1.056; O -5.915 -1.212 -2.583; H -6.481 -1.999 -2.622; H -6.459 -0.547 -2.132"}], "notes_on_the_results": {"doubts": ["C₂H₈N₂: In a cluster with outer waters: It has an imaginary wavenumber of 102i cm⁻¹, which was counted as real, so it may not be a minimum."]}, "run_times": ["a search by a learned potential (OrbMol-v2, with a cheap continuum), with single points and forces by B3LYP-D4 in C-PCM water in PySCF, 3 runs (37 to 46 atoms): 756 to 1,698 s each on 16 vCPUs (AMD EPYC).", "relaxation of the likeliest forms by B3LYP-D4 in C-PCM water, in PySCF, 3 runs (31 to 40 atoms): 445 to 2,165 s each on 16 vCPUs (AMD EPYC, Intel Xeon).", "a search by a learned potential (OrbMol-v2, with a cheap continuum), with single points by B3LYP-D4 in C-PCM water in PySCF, 2 runs (3 to 12 atoms): 18 to 60 s each on 8 vCPUs (AMD EPYC).", "relaxation of the likeliest forms by B3LYP-D4 in C-PCM water, in PySCF, 2 runs (3 to 12 atoms): 17 to 76 s each on 4 vCPUs (AMD EPYC).", "vibrations by B3LYP-D4 in C-PCM water, in PySCF, 2 runs (3 to 12 atoms): 5 to 132 s each on 4 vCPUs (AMD EPYC).", "def2-TZVPD single points in PySCF, in four functionals in SMD water, and in ωB97M-V also in C-PCM and a vacuum, 10 runs (3 to 31 atoms): 11 to 1,739 s each on 4 vCPUs (AMD EPYC, Intel Xeon).", "vibrations by B3LYP-D4 in C-PCM water, in PySCF, 3 runs (25 to 31 atoms): 568 to 1,406 s each on 16 vCPUs (AMD EPYC, Intel Xeon).", "a search of outer waters by a learned potential (OrbMol-v2, with a cheap continuum), 6 runs (48 to 73 atoms): 456 to 2,017 s each on 32 vCPUs (AMD EPYC, Intel Xeon).", "relaxation with outer waters by B3LYP-D4 in C-PCM water, in PySCF, 3 runs (64 to 73 atoms): 1,503 to 2,382 s each on 32 vCPUs (AMD EPYC).", "def2-TZVPD single points in PySCF, in three functionals in SMD water, 3 runs (64 to 73 atoms): 1,258 to 1,779 s each on 32 vCPUs (AMD EPYC, Intel Xeon).", "vibrations with outer waters by B3LYP-D4 in C-PCM water, in PySCF, 15 runs (48 to 73 atoms): 1,394 to 4,578 s each on 32 vCPUs (AMD EPYC, Intel Xeon).", "relaxation with outer waters by B3LYP-D4 in C-PCM water, in PySCF, 3 runs (48 atoms): 734 to 1,024 s each on 16 vCPUs (AMD EPYC).", "def2-TZVPD single points in PySCF, in three functionals in SMD water, 3 runs (48 atoms): 549 to 678 s each on 16 vCPUs (AMD EPYC).", "def2-TZVPD single points in PySCF, in four functionals in SMD water, and in ωB97M-V also in C-PCM and a vacuum, 4 runs (37 atoms): 1,153 to 1,218 s each on 8 vCPUs (AMD EPYC, Intel Xeon).", "vibrations by B3LYP-D4 in C-PCM water, in PySCF (37 atoms): 1,558 s on 32 vCPUs (Intel Xeon)."]}